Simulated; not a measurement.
{"formula": "TaO2", "space_group": "Pbca", "property": "quasiparticle band gap", "method": {"name": "G₀W₀ from HSE06, without phonons or spin–orbit coupling", "program": "dft", "known_error": "In our tests on 47 oxides of early transition metals, G₀W₀ from r²SCAN was nearly always too wide: by 0.3 eV on average against ten band gaps, and by 1.2 against 37 edges of absorption, and a start from HSE06 adds about 0.25 eV."}, "notes": ["Spin–orbit coupling on Ta can narrow the gap by tenths of an eV or more where its p or d states form a band edge, above all a degenerate one.", "The DFT code gives the quasiparticle levels, and our own scripts extrapolate them in plane waves and k-points and interpolate them onto a denser mesh of k-points.", "Coordinates of k are in the reciprocal axes of the conventional cell."], "caution": "Some of these results are doubtful; see the notes after them.", "values": {"band_gap_eV": 0.69, "gap_type": "direct, or nearly so", "valence_top_at": "Γ", "conduction_bottom_at": "Γ", "least_direct_gap_eV": 0.69, "numerical_error_eV": 0.06, "quasiparticle_weight_at_valence_top": 0.74, "quasiparticle_weight_at_conduction_bottom": 0.76, "gap_between_the_same_states_in_HSE06_eV": 0.49, "gap_between_the_same_states_with_bare_exchange_eV": 6.1, "band_gap_with_spin_orbit_eV": null}, "measured": ["Measured on TaO2 (P42/mnm): band gap 0.3 eV (film, spectroscopic ellipsometry)."], "structure": {"cell": {"a": 5.293, "b": 9.224, "c": 5.696}, "sites": [["Ta", "8c", 0.0934, 0.1207, 0.111], ["O", "8c", 0.0707, 0.7417, 0.1083], ["O", "8c", 0.2543, 0.5027, 0.3606]], "relaxed_in": "r²SCAN", "starting_structure": "a guess, made by putting other elements into another crystal's structure, and relaxing or resizing it with learned potentials"}, "ground_state": {"method": "r²SCAN", "program": "dft", "energy_above_hull_meV_per_atom": 50, "band_gap_eV": 0.0, "band_gap_with_spin_orbit_eV": 0.0, "magnetic_order": "none"}, "notes_on_the_results": {"notes": ["Other k-points, in another valley or along a flat band, lie so near an edge in energy that whether the gap is direct is too close to tell. Taken at face value, the valence band is 0.03 eV lower at a point near k = (0.33, 0, 0) than at Γ.", "On 18 k-points, with the screening and the empty bands cut off at 100 eV, G₀W₀'s gap is an unconverged 0.47 eV. Extrapolating the mesh, from 8 and 18 points, changes that by +0.03 eV. Extrapolating the basis, by runs with harder PAW files and cutoffs of up to 260 eV on a coarser mesh, and by a remainder that is fitted to higher cutoffs in small cells, changes it by +0.19 eV. The numerical error is about ±0.06 eV, mostly from the basis.", "The gap with spin–orbit coupling isn't given. The coupling's effect is taken from r²SCAN's band edges, and without a hybrid the crystal has hardly any gap.", "The remaining notes are on the crystal's structure and ground state.", "Another structure of this formula, in space group I4_1/a, lies 11 meV per atom below the crystal.", "The ground state's bands, in r²SCAN, touch or overlap only slightly, and that functional can close a real gap.", "Spin–orbit coupling takes the ground state's density of states at the Fermi level from 0.05 to 0.01 per eV per atom."]}, "run_times": {"this_property": ["G₀W₀@HSE06 quasiparticle energies with their ground state, 2 runs (24 atoms, 732 bands, 100 eV screening cutoff): 33 s (2 k-points) and 80 s (8 k-points) on 4 vCPUs (AMD EPYC).", "G₀W₀@HSE06 quasiparticle energies with their ground state, 4 runs (24 atoms): from 31 s (2 k-points, 836 bands, 105 eV screening cutoff) to 1.8 min (2 k-points, 2,804 bands, 260 eV screening cutoff) on 16 vCPUs (AMD EPYC), summing to 3.8 min.", "r²SCAN single point with band energies (24 atoms, 150 k-points, bands at 7 k-points): 9 s on 16 vCPUs (AMD EPYC).", "Together these used 71 vCPU-minutes."]}}